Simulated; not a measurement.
{"formula": "GeIrSe", "space_group": "P2_1", "property": "point defect", "of": {"defect": "N on Se's site", "site": ["Se", "2a", 0.3368, 0.2591, 0.9382]}, "method": {"name": "HSE06 supercell at one k-point, with the atoms held where r²SCAN left them after a search in PBEsol, and corrected for its size", "program": "VASP 6.6.1, with our DFT code for the band gap and the permittivities, and pydefect 0.10.1 for the correction"}, "notes": ["This method has missed carriers that trap themselves on low-spin Co in its oxides, so it may miss one on Ir here, and a level near a band edge may in truth be deeper.", "Only the nearest neighbours are listed, so longer bonds may be left out.", "The remaining notes are on the crystal's structure and ground state.", "With spin–orbit coupling a gap in r²SCAN is usually too narrow, so it needn't be nearer the real one than the gap without."], "caution": "Some of these results are doubtful; see the notes after them.", "structure": {"cell": {"a": 6.167, "b": 6.13, "c": 6.267, "beta": 113.92}, "sites": [["Ge", "2a", 0.1481, 0, 0.1285], ["Ge", "2a", 0.345, 0.494, 0.4279], ["Ir", "2a", 0.2708, 0.139, 0.5432], ["Ir", "2a", 0.2771, 0.64, 0.0442], ["Se", "2a", 0.1539, 0.7529, 0.6243], ["Se", "2a", 0.3368, 0.2591, 0.9382]], "relaxed_in": "r²SCAN", "starting_structure": "a calculated one from the Alexandria database"}, "values": {"host_band_gap_eV": 1.35, "stable_charges": [0, -1], "transition_levels": [{"charges": "0/-1", "above_valence_band_eV": null, "below_conduction_band_eV": null}]}, "ground_state": {"method": "r²SCAN", "program": "our DFT code", "energy_above_hull_meV_per_atom": 43, "magnetic_order": "none"}, "notes_on_the_results": {"notes": ["Charges from +1 to −1 were calculated, in a supercell of 72 atoms whose images lie 11.5 Å apart. There, at one mean-value k-point, away from Γ, VASP relaxed ten defect structures with PBEsol, and then, with r²SCAN, the best at each charge that the defect held. A relaxation stops, often at its first step in the second functional, once it is predicted to gain under 4 meV more in the first or 8 meV in the second, and that gain is counted. One that runs out of steps may have up to 50 meV left. The size correction (after Kumagai and Oba) uses a static permittivity of 24 to 25 by axis. Of two sites it is on the one that is lowest at a charge of −1, by 0.68 eV in PBEsol. Its other charges were started only there, and on another site its levels may differ.", "VASP then ran HSE06 on two of the defect's structures and on the perfect cell, with the atoms held. Those are the states that were stable in r²SCAN or might become so, and the hybrid hasn't tested any other charge. The valence-band top is the perfect cell's highest level, moved by r²SCAN's step from its k-point to the true top, and the gap of 1.4 eV is HSE06's by our DFT code. These values leave out spin–orbit coupling, which narrows the ground state's gap by 0.14 eV.", "A carrier is widely spread in the hybrid. In so small a cell its exchange with itself and the size correction then make its level too deep, so that isn't settled. In our tests such acceptors came out 0.15 to 0.35 eV deeper than measured.", "As the Fermi level rises through the gap, the defect's charge goes from 0 to −1. (0/−1) isn't settled, and came out 0.44 eV above the valence-band top and 0.91 eV below the conduction-band bottom. No positive state was found to be stable in the gap.", "Counting from the valence-band top, the study from r²SCAN's energies, in the same gap, has (0/−1) at 0.25 eV.", "At a charge of −1, it has 1 Ge at 2.12 Å and 3 Ir at 2.17 to 2.51 Å, where Se had 3 Ir at 2.45 to 2.49 Å and 1 Ge at 2.53 Å. At a charge of 0, with one unpaired electron and 53% of the atoms' spin on one N and one Ir, it has 1 Ge at 2.10 Å and 2 Ir at 2.10 to 2.15 Å, where Se had 3 Ir at 2.45 to 2.49 Å and 1 Ge at 2.53 Å (of which 1 Ir is now 2.71 Å away), and lies 0.3 Å off the site.", "At a charge of 0 a carrier has a wide orbital, which in so small a cell gains up to 0.10 eV too much by exchange with itself, so it may be bound that much less.", "The remaining notes are on the crystal's structure and ground state.", "The crystal lies 43 meV per atom above another structure of this formula, one built by analogy with a form of IrGeAs, in space group P2_1/c.", "At its size, the gap in r²SCAN is typically 20 to 40% too narrow, by our tests, and can be under half the real one."], "on_the_method": {"known_error": "Only two deep acceptors' levels were checked, which were 0.06 and 0.13 eV deeper than measured."}}, "run_times": {"this_property": ["Our DFT code, r²SCAN single point (12 atoms, 48 k-points): 11 s on 4 vCPUs (AMD EPYC).", "Our DFT code, HSE06 single point with band energies (12 atoms, 72 k-points, bands at 7 k-points): 3.8 min on 16 vCPUs (AMD EPYC).", "Our DFT code, r²SCAN single point with band energies (12 atoms, 96 k-points, bands at 4 k-points): 20 s on 4 vCPUs (AMD EPYC).", "Our DFT code, r²SCAN DFPT Γ-point phonons, permittivity and Born charges with their ground state (12 atoms, 5×5×5 k-mesh, further k-points of its own for the field's response): 2.1 min on 16 vCPUs (AMD EPYC).", "pydefect, finite-size charge corrections, 10 runs: 1 to 4 s each on 4 vCPUs, summing to 25 s.", "Its runs, timed or not, include those on the perfect crystal, and the semilocal search for the defect's structures."]}}